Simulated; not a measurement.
{"formula": "Pd6AgAu2", "space_group": "C2/m", "property": "orbital make-up of the electronic states", "method": {"name": "r²SCAN, with Löwdin's projections of the states", "program": "our DFT code", "known_error": "In our tests on 61 crystals, our DFT code and VASP agreed within 0.05 eV on a centre and 1 point on a share nine times in ten, but another choice of orbitals often changes a share by 10 to 60% of itself, and typically moves a centre by 0.1 eV, or by 0.3 for an early metal's d and 0.7 for a metal's p."}, "notes": ["Our DFT code projects the states on free atoms' orbitals, made orthogonal by Löwdin's method, and our own script averages over energy, so counts and shares are approximate.", "A shell's centre is the mean energy of the middle 80% of its filled states, over all its element's atoms, and its marks are the means around their 10% and 90% points. Its count includes its share of the bonds, so a formally empty shell has one too.", "Energies are from the Fermi level, and states are counted down to −12 eV. A shell may have gaps between its marks, so its centre is a mean and needn't be a level. Weight in a distant band can pull a mark far out, and the centre too.", "Densities of states are of both spins, and are converged to about 5%, except beside narrow peaks and in dips. Those at the Fermi level are averaged over about 0.1 eV, so beside a steep edge they take in its tail.", "The rest of the states lies in shells that aren't named, such as most elements' outer s, or in no orbital, as between the atoms. Most metals' empty p shells aren't projected on, so their neighbours' counts and shares take in part of that weight.", "These states are calculated without spin–orbit coupling, which would split Au 5d."], "structure": {"cell": {"a": 8.948, "b": 3.924, "c": 8.487, "beta": 108.37}, "sites": [["Pd", "4i", 0.0016, 0, 0.664], ["Pd", "4i", 0.333, 0, 0.1126], ["Pd", "4i", 0.3346, 0, 0.4459], ["Ag", "2a", 0, 0, 0], ["Au", "4i", 0.3323, 0, 0.775]], "relaxed_in": "r²SCAN", "starting_structure": "a calculated one from the Alexandria database"}, "values": {"filled_shells": {"Pd 4d": {"electrons_per_atom": 9.4, "centre_eV": -2.15, "lower_mark_eV": -4.6, "upper_mark_eV": -0.4}, "Ag 4d": {"electrons_per_atom": 9.8, "centre_eV": -4.17, "lower_mark_eV": -5.5, "upper_mark_eV": -2.0}, "Au 5d": {"electrons_per_atom": 9.7, "centre_eV": -3.92, "lower_mark_eV": -5.3, "upper_mark_eV": -1.3}}, "states_at_the_fermi_level_per_eV_per_atom": 0.98, "mean_states_per_eV_per_atom_in_ranges_from_the_fermi_level": {"−1.5 to 0 eV": 1.8, "−0.3 to 0 eV": 1.6, "0 to 0.3 eV": 0.65, "0 to 1.5 eV": 0.33}, "shares_at_the_fermi_level_percent": {"Pd 4d": 83, "Au 5d": 7, "Ag 4d": 1, "the rest": 9}, "states_at_the_fermi_level_per_eV_per_atom_of_its_element": {"Pd 4d": 1.23, "Ag 4d": 0.091, "Au 5d": 0.3}}, "ground_state": {"method": "r²SCAN", "program": "our DFT code", "energy_above_hull_meV_per_atom": 7, "magnetic_order": "none"}, "notes_on_the_results": {"notes": ["Within 1.5 eV of the Fermi level the density of states, per eV and atom and averaged over about 0.1 eV, is highest (2.34) at −0.35 eV. Within 1.5 eV of the Fermi level it is lowest (0.21) at +0.85 eV."]}, "run_times": {"this_property": ["Our DFT code, r²SCAN single point with density of states (9 atoms, 10×10×10 k-mesh, 19×19×19 k-mesh for the density of states): 1.8 min on 16 vCPUs (AMD EPYC)."]}}